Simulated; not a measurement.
{"formula": "PuPt2GeH", "space_group": "Cmcm", "property": "magnetic ground state among collinear orders", "method": {"name": "r²SCAN", "program": "dft", "known_error": "On compounds of Ce, Yb and the actinides in our tests, it told rightly whether a magnet has a net moment or is an antiferromagnet in 29 of 41, and gave moments to 30 of 43 that have no magnetic order."}, "notes": ["The moments are spins alone, and a site's is that within a sphere whose radius is about 0.4 of its atom's shortest bond.", "The values with spin–orbit coupling rest on a further run, with no atom moved and the spins started along c. All the others leave it out. A small change in an actinide's spin doesn't show that the coupling matters little.", "A partly filled 5f shell has several states in r²SCAN, and a calculation can end in one that is up to 0.1 eV per atom above the lowest, with another gap and another ranking of the magnetic orders. In our tests, r²SCAN's volumes for metals with moments on plutonium ran from 6% too small to 10% too large.", "The moments on plutonium are the spins alone, without the orbital moment, which opposes the spin and is usually as large or larger. The real moments on plutonium, and their order, may be quite different, and in many such metals they vanish. With five 5f electrons plutonium's real moment is about 1 μB at most, and with six it is zero, so a larger spin here doesn't mean a larger real moment.", "DFT can miss strong correlation in the 5f bands of plutonium, so the real states at the Fermi level may be quite different.", "r²SCAN can give a metal moments that are too large, or that the real one lacks, and can choose the wrong order."], "caution": "Some of these results are doubtful; see the notes after them.", "structure": {"cell": {"a": 4.029, "b": 10.996, "c": 7.196}, "sites": [["Pu", "4c", 0, 0.4449, 0.25], ["Pt", "8f", 0, 0.1576, 0.0525], ["Ge", "4c", 0, 0.7276, 0.25], ["H", "4a", 0, 0, 0]], "relaxed_in": "r²SCAN", "starting_structure": "a calculated one from the Alexandria database"}, "values": {"magnetic_order": "antiferromagnetic", "kind_of_order_is_decided_in_this_method": false, "net_moment_μB_per_formula_unit": 0.0, "site_moments_μB": {"Pu": [4.82, -4.82]}, "with_spin_orbit": {"sizes_of_spin_moments_μB": {"Pu": 4.59}}, "without_it_on_the_same_k_points": {"sizes_of_spin_moments_μB": {"Pu": 4.82}}, "list_of_orders_from_another_structure_or_filling": [{"order": "spins opposed in half of the Pu–Pu pairs at 3.81 Å, none at 4.02 Å and all at 5.86 Å", "energy_meV_per_magnetic_atom": -29}, {"order": "spins opposed in half of the Pu–Pu pairs at 3.81 Å, all at 4.02 Å and half at 5.86 Å", "energy_meV_per_magnetic_atom": -25}, {"order": "spins opposed in half of the Pu–Pu pairs at 3.81 Å, none at 4.02 Å and none at 5.86 Å", "energy_meV_per_magnetic_atom": -24}, {"order": "spins opposed in none of the Pu–Pu pairs at 3.81 Å, all at 4.02 Å and half at 5.86 Å", "energy_meV_per_magnetic_atom": -16.8}, {"order": "the ground state's order (spins opposed in all of the Pu–Pu pairs at 3.81 Å, none at 4.02 Å and none at 5.86 Å)", "energy_meV_per_magnetic_atom": -10.0}, {"order": "parallel spins", "energy_meV_per_magnetic_atom": 0}]}, "ground_state": {"method": "r²SCAN", "program": "dft", "energy_above_hull_meV_per_atom": 36}, "notes_on_the_results": {"notes": ["By their coarse meshes of k-points, the list's energies can be several meV off.", "The magnetic order is undecided, since the lowest states are too close to rank with confidence. One of them has a net moment of 5.3 μB per formula unit, and the values are for another. Spins are opposed in all of the Pu–Pu pairs at 3.80 Å and in none at 4.03 Å. The spins form alternating (001) layers, 3.6 Å apart.", "This is the lowest state found from nine collinear starts. The list's distances and energies, per Pu, are from rougher runs with fewer k-points, on the structure to which parallel spins first relaxed. With the two compared states relaxed and with the full k-points, this state lies 1.1 meV per Pu below parallel spins. The order that is lowest in the list was relaxed too, and ended clearly higher. The list leaves out further states, from +2.7 up.", "Parallel spins gain 30 meV per Pu by a distortion that changes the crystal's symmetry, to which an opposed order led, and the comparison allows for that. Much of that gain may come from another filling of the f orbitals, and not from the atoms' moves.", "A distortion to a lower symmetry shifts atoms by up to 0.02 Å, which is averaged out in the structure that is given.", "The list is from before parallel spins gained 30 meV per Pu, so its differences hold much of that gain, and aren't couplings of the spins."]}}